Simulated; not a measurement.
{"formula": "NbSe2", "space_group": "P-6m2", "property": "magnetic ground state among collinear orders", "method": {"name": "r²SCAN+rVV10", "program": "dft", "known_error": "On metals with no moment on V to Ni or in an f shell in our tests, it told rightly whether a magnet has a net moment or is an antiferromagnet in 4 of 7, gave moments to 7 of 18 that have no magnetic order, and made weak magnets' moments several times too large. Its competing phases and elements may have used any of our builds. Put on one zero, their energies agreed within 0.13 meV per atom in nine of ten, but about one magnetic run in fifty ended in another state."}, "notes": ["The moments are spins alone, and a site's is that within a sphere whose radius is about 0.4 of its atom's shortest bond.", "A crystal with this formula and space group has been made, but this one began from another, predicted structure, and needn't have the same arrangement of atoms.", "r²SCAN+rVV10 can give a metal moments that are too large, or that the real one lacks, and can choose the wrong order."], "caution": "Some of these results are doubtful; see the notes after them.", "structure": {"cell": {"a": 3.47, "c": 7.037}, "sites": [["Nb", "1a", 0, 0, 0], ["Se", "2h", "1/3", "2/3", 0.2373]], "relaxed_in": "r²SCAN+rVV10", "starting_structure": "a calculated one from the Alexandria database"}, "values": {"magnetic_order": "ferromagnetic", "kind_of_order_is_decided_in_this_method": false, "net_moment_μB_per_formula_unit": 0.9, "magnetisation_T": 0.14, "site_moments_μB": {"Nb": 0.55}, "spin_polarisation_at_fermi_level_percent": -57, "list_of_orders": [{"order": "parallel spins", "energy_meV_per_magnetic_atom": 0}, {"order": "spins opposed in none of the Nb–Nb pairs at 3.47 Å and all at 7.06 Å", "energy_meV_per_magnetic_atom": 0.3}, {"order": "spins opposed in 1/3 of the Nb–Nb pairs at 3.47 Å and none at 7.06 Å (0.2 to 0.5 μB on Nb)", "energy_meV_per_magnetic_atom": 5.3}, {"order": "spins opposed in 2/3 of the Nb–Nb pairs at 3.47 Å and all at 7.06 Å (0.2 μB on Nb)", "energy_meV_per_magnetic_atom": 35}]}, "ground_state": {"method": "r²SCAN+rVV10", "program": "dft", "energy_above_hull_meV_per_atom": 30}, "notes_on_the_results": {"notes": ["By their coarse meshes of k-points, the list's energies can be several meV off.", "The polarisation is averaged over about 0.1 eV, and is negative since it favours the minority spin.", "In a separate calculation of its elastic constants at 0 K, a strain lowered the structure's energy, so it came out mechanically unstable. These values are for it undistorted.", "The crystal lies 30 meV per atom above another structure of this formula, a measured one (COD 1539310) in space group P6_3/mmc.", "The magnetic order is undecided, since the lowest states are too close to rank with confidence. One of them has opposed spins and no net moment, and the values are for another.", "This is the lowest state found from nine collinear starts. The list's distances and energies, per Nb, are from rougher runs with fewer k-points, on the structure relaxed from parallel spins. With the two compared states relaxed and with the full k-points, the best other state lies 0.8 meV per Nb higher. The list leaves out further states, from +37 up.", "It isn't a half-metal: the minority spin has a gap of 0.37 eV, but the Fermi level lies 0.11 eV above it."]}}